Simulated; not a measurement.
{"formula": "Y3Ir3Al", "space_group": "Cmcm", "property": "orbital make-up of the electronic states", "method": {"name": "r²SCAN, with Löwdin's projections of the states", "program": "our DFT code", "known_error": "In our tests on 61 crystals, our DFT code and VASP agreed within 0.05 eV on a centre and 1 point on a share nine times in ten, but another choice of orbitals often changes a share by 10 to 60% of itself, and typically moves a centre by 0.1 eV, or by 0.3 for an early metal's d and 0.7 for a metal's p."}, "notes": ["Our DFT code projects the states on free atoms' orbitals, made orthogonal by Löwdin's method, and our own script averages over energy, so counts and shares are approximate.", "A shell's centre is the mean energy of the middle 80% of its filled states, over all its element's atoms, and its marks are the means around their 10% and 90% points. Its count includes its share of the bonds, so a formally empty shell has one too.", "Energies are from the Fermi level, and states are counted down to −12 eV, or −17 for Y 4d and Al 3p. A shell may have gaps between its marks, so its centre is a mean and needn't be a level. Weight in a distant band can pull a mark far out, and the centre too.", "Densities of states are of both spins, and are converged to about 5%, except beside narrow peaks and in dips. Those at the Fermi level are averaged over about 0.1 eV, so beside a steep edge they take in its tail.", "The rest of the states lies in shells that aren't named, such as most elements' outer s, or in no orbital, as between the atoms. Most metals' empty p shells aren't projected on, so their neighbours' counts and shares take in part of that weight.", "The d shell of Y is wide enough to take in part of the neighbours' states, so its weight in the filled states and at the Fermi level can be too high.", "These states are calculated without spin–orbit coupling, which would split Ir 5d."], "structure": {"cell": {"a": 4.09, "b": 10.282, "c": 13.738}, "sites": [["Y", "4c", 0, 0.0137, 0.25], ["Y", "8f", 0, 0.2949, 0.106], ["Ir", "4c", 0, 0.7285, 0.25], ["Ir", "8f", 0, 0.4154, 0.5878], ["Al", "4a", 0, 0, 0]], "relaxed_in": "r²SCAN", "starting_structure": "a calculated one from the Alexandria database"}, "values": {"filled_shells": {"Y 4d": {"electrons_per_atom": 2.0, "centre_eV": -2.63, "lower_mark_eV": -4.9, "upper_mark_eV": -0.4}, "Ir 5d": {"electrons_per_atom": 8.1, "centre_eV": -2.79, "lower_mark_eV": -4.3, "upper_mark_eV": -1.2}, "Al 3p": {"electrons_per_atom": 2.1, "centre_eV": -3.45, "lower_mark_eV": -5.6, "upper_mark_eV": -0.9}}, "states_at_the_fermi_level_per_eV_per_atom": 0.53, "mean_states_per_eV_per_atom_in_ranges_from_the_fermi_level": {"−1.5 to 0 eV": 0.61, "−0.3 to 0 eV": 0.49, "0 to 0.3 eV": 0.6, "0 to 1.5 eV": 0.75}, "shares_at_the_fermi_level_percent": {"Y 4d": 44, "Ir 5d": 29, "Al 3p": 8, "the rest": 19}, "states_at_the_fermi_level_per_eV_per_atom_of_its_element": {"Y 4d": 0.55, "Ir 5d": 0.36, "Al 3p": 0.29}}, "ground_state": {"method": "r²SCAN", "program": "our DFT code", "energy_above_hull_meV_per_atom": 4, "magnetic_order": "none"}, "notes_on_the_results": {"notes": ["Within 1.5 eV of the Fermi level the density of states, per eV and atom and averaged over about 0.1 eV, is highest (1.00) at +0.75 eV. Within 1.5 eV of the Fermi level it is lowest (0.47) at −0.10 eV."]}, "run_times": {"this_property": ["Our DFT code, r²SCAN single point with density of states (14 atoms, 243 k-points, 1,445-point k-mesh for the density of states): 46 s on 16 vCPUs (AMD EPYC)."]}}